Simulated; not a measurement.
{"title": "HF breaking the Ge–Si back bond of (*Ge)(*Si)GeF₂, on Si₀.₅Ge₀.₅(100)-(2×1), with one H on each dimer atom (after 1 HF), at site 5", "sort": "cleavage of a back bond", "process": "chemical etching, by neutral molecules or atoms in a vacuum, with no ions, light or solvent", "equation": "(*Ge)(*Si)GeF₂ + HF(g) → (*Ge)GeF₃ + *SiH", "notation": "A star marks an atom that is bound to the rest of the solid, a dot a dangling bond, and (g) one molecule or atom in the gas.", "surface": "Si₀.₅Ge₀.₅(100)-(2×1), with one H on each dimer atom. On the reacting Ge atom, F took the place of H. The surface had already been through (*Ge)(*Si)(*SiH)GeF + HF(g) → (*Ge)(*Si)GeF₂ + *SiH₂. Each earlier step gave the lowest such product that a search found, whatever its barrier.", "molecules": ["HF, hydrogen fluoride"], "series": [{"series": "A molecule breaks one of a surface atom's bonds (the etchant: HF; the surface: Si₀.₅Ge₀.₅(100)-(2×1), with one H on each dimer atom; the site: 5; the bond: to *Si (a back bond); the atom's end groups: F₂; the atom's bonds to the solid: 2; the earlier steps: 1 × HF)", "what_changes": "the proton's relay", "here": "none"}, {"series": "A molecule breaks one of a surface atom's bonds (the etchant: HF; the proton's relay: none; the surface: Si₀.₅Ge₀.₅(100)-(2×1), with one H on each dimer atom; the site: 5; the atom's end groups: F₂; the atom's bonds to the solid: 2; the earlier steps: 1 × HF; the kind of bond: one to the solid)", "what_changes": "the bond", "here": "to *Si (a back bond)"}, {"series": "A molecule breaks one of a surface atom's bonds (the etchant: HF; the proton's relay: none; the atom's end groups: F₂; the atom's bonds to the solid: 2; the earlier steps: 1 × HF; the kind of bond: one to the solid)", "what_changes": "the surface and its site, and where an atom has unlike bonds the one that breaks", "here": "Si₀.₅Ge₀.₅(100)-(2×1), with one H on each dimer atom; site 5; (*Ge)(*Si)GeF₂; bond to *Si (a back bond)"}, {"series": "A molecule breaks one of a surface atom's bonds (the etchant: HF; the proton's relay: none; the surface: Si₀.₅Ge₀.₅(100)-(2×1), with one H on each dimer atom; the site: 5; the atom's end groups at first: F; the kind of bond: one to the solid; the earlier steps' gas: HF)", "what_changes": "the number of earlier steps on that atom, and where an atom has unlike bonds the one that breaks", "here": "1, (*Ge)(*Si)GeF₂, bond to *Si (a back bond)"}], "method": {"slab": "The slab was cut from the bulk crystal, with 7 atomic layers and an H-capped back. The lowest 2 layers and their H are held. For this record DFT relaxed all but the 32 held atoms of the slab's 82 (Ge₂₈Si₂₈H₂₄F₂), in a periodic cell of 11.07 by 11.07 Å at 90° (1.22 nm²) that is 25 Å high. The cell's sides and the held atoms' places were set beforehand, with our DFT code, another plane-wave PAW code.", "dft": "Plane-wave PAW DFT in VASP 6.6.1, with a cutoff of 500 eV, a 2×2 mesh of k-points shifted from Γ by 0.5 and 0.5 of a step, Gaussian smearing of 0.01 eV and a dipole correction. Each gas is one molecule in a box, at the same cutoff. The PAW datasets are VASP's F_GW_new, Ge_GW, Ge_d, H_GW and Si, whose projectors are applied in real space on slabs. Of an element's two, the one with the d shell as valence is for its atoms in the bonds that the search named, those that leave, those bound to N, O or F before the step, and a gas's. Structures were converged on r²SCAN+rVV10's own forces, to 0.03 eV/Å unless a doubt says otherwise, by our optimiser, in which a learned potential only chooses the next point. Each energy is then a single point from a fresh start, with its total moment held at a whole number. Where a closed shell on a slab had orbitals that polarise easily, or a narrow gap, a start with opposed moments was tried too, and a triplet if that won, if the gap was narrow or, in r²SCAN+rVV10, if one atom had filled and empty levels close together. A molecule with a small gap was tried at other total moments. Other methods began from r²SCAN+rVV10's moments, and on a slab kept an open shell's total. The lowest state is given, and that search can miss a lower one. The values in HSE06-D3(BJ), rev-vdW-DF2 and RPBE are such single points on r²SCAN+rVV10's structures, and not those methods' own minima or saddles. RPBE has no dispersion term, so can put a state that dispersion binds, as it does a large adsorbed molecule, far too high. Short launches in RPBE start each run, seed its spins, and print the charges of r²SCAN+rVV10's orbitals, which they then hold still. Their energies and forces, of which VASP can warn, aren't used. HSE06's exact exchange is on VASP's coarser grid (PRECFOCK = Fast), which by an estimate puts about 1% of such cases off by 0.02 to 0.05 eV, or over 10% of a small value.", "search": "Paths were searched with the potential PET-MAD (PET-MAD-S 1.6, learned from r²SCAN without spin), with D3(BJ) added. From 1 choice of reacting atoms it relaxed 95 poses with the bonds half made, tried to climb from 1 of them to saddles, and drove the bonds from 10 other starts, and found 9 paths, repeats included. 3 of the lowest paths were then tried in DFT. The record gives one that runs downhill from the gas if there is one, and otherwise the lowest, preferring those without side reactions. Each saddle has a negative curvature in DFT, and was followed down on both sides. A lower path, or another reaction altogether, may exist. Any barrier between the gas and the path's start wasn't searched for in DFT. Beside those counts, a second search from 21 new starts, with another learned potential, offered DFT two further paths. The lowest product was also sought by a second search, from new starts.", "clusters": "A value “on a cluster” is the slab's in HSE06-D3(BJ), plus the named method's less HSE06-D3(BJ)'s on H13F3Ge2Si4, which is cut from each structure around the reacting atoms, with H on its 11 cut bonds. A gas is its own cluster. Those runs are PySCF's, all-electron and scalar-relativistic (X2C), with density fitting and no counterpoise correction. The functionals are in x2c-TZVPPall with added diffuse functions, and the VV10 and rVV10 terms are evaluated on densities that were converged without them. CCSD(T) is on restricted Hartree–Fock orbitals in x2c-TZVPPall, with a frozen core, and without the empty natural orbitals that MP2 and HSE06 hardly fill. MP2 adds those orbitals and the step to x2c-QZVPPall with diffuse functions, without extrapolating. Whatever the cluster leaves out, such as most of a molecule's binding by dispersion, stays the hybrid's. As a test of the cut, the change from r²SCAN+rVV10 to HSE06-D3(BJ) in the barrier differs by 0.01 eV between cluster and slab, or 1% of that value. In six steps of deposition, ωB97M-V's values on a cluster lay a mean 0.07 eV (6%) from its values on the whole slab in our DFT code, mostly binding more, and 0.19 eV (25%) for one adsorption.", "zero_point_terms": "They are harmonic, from the vibrations of 11 atoms at and around the reacting bonds, with all the others held. DFT's are from central differences of 0.03 Å, which soften the turning of an X–H, so that a free H₂'s or HF's reads up to about 200i cm⁻¹. "}, "known_errors": ["Where 17 saddles from the same search were set against experiments, mostly for small molecules on silicon and metals, r²SCAN+rVV10's energy from the gas was off by 0.38 eV on average (70% of their mean size), and too low in 16. Against seven measured activation energies of eliminations from silanes, halodisilanes and germanes in the gas, r²SCAN+rVV10 with zero-point terms was off by 0.18 eV on average (8%), and missed our mark on the changes between like reactions (0.28 eV off, or about 100% of their mean size). On those molecules ωB97M-V (7%) and CCSD(T) (5%) met our marks. The highest step of one atom's removal didn't predict the measured activation energies of eight whole etches of Si and SiO₂, and missed our mark. Three of those, all by halogens or their atoms, had a stage for which no path to a stable product was found, and the other five were off by 0.8 eV on average (about 80%). These checks, and any counts of repeated searches, are from calculations in our DFT code, another code. The quickest 26 of 28 steps that were searched afresh in both codes had the same sort of outcome, though in one a search found only a part of the path. Their r²SCAN+rVV10 barriers and other energies differed by a mean 0.018 eV (under 2%), and by at most 0.05 eV but for two reaction energies (0.13 and 0.28 eV), whose searches probably found different products. The other 2 weren't compared.", "In a random 44 steps with a whole barrier, a harder search from another seed moved that by a mean 0.04 eV (3%), and lowered no highest saddle by over 0.05 eV, but in two it found only a barrier 0.3 or 0.5 eV (5 or 48%) higher. Of eight with a partial or stray path, it lowered one by 1.05 eV (75% of those barriers' mean). Of 11 with no barrier, it gave a saddle in one. ", "Energies are electronic ones, extrapolated to no smearing, with no zero-point, thermal or entropy terms and no spin–orbit coupling. They hold for this slab and coverage, and the slab's size wasn't varied for this case.", "A surface that earlier steps prepared may not be in its lowest form. "], "doubts": ["The alloy is one random arrangement, with each layer half Ge and every dimer Si–Ge, whereas Ge gathers at a real face."], "reacting_bonds": {"mechanism_searched": "The reacting Ge atom gains F, and the Si atom from which it parts gains H.", "site_and_mechanism": "directly", "bonds_to_form": ["Ge54–F83", "Si43–H84"], "bonds_to_break": ["F83–H84", "Ge54–Si43"]}, "outcome": "One saddle was found on the path.", "values": [{"quantity": "barrier", "definition": "The energy of the saddle less that of the adsorbed complex. The path itself starts 0.29 eV above the latter, and no barrier between those two was calculated.", "eV": {"r²SCAN+rVV10": 1.87, "CCSD(T) on a cluster": 2.32, "HSE06-D3(BJ)": 2.07, "rev-vdW-DF2": 1.82, "RPBE": 1.84, "ωB97M-V on a cluster": 2.2}, "agreement": "The slab's 3 methods with dispersion span 0.25 eV, or 13% of r²SCAN+rVV10's value.", "zero_point_term_to_add_eV": {"r²SCAN+rVV10": -0.15}}, {"quantity": "saddle's energy from the gas", "definition": "The energy of the saddle less that of the reactants apart. It's negative where the saddle lies below the gas's level.", "eV": {"r²SCAN+rVV10": 1.43, "CCSD(T) on a cluster": 1.97, "HSE06-D3(BJ)": 1.7, "rev-vdW-DF2": 1.44, "RPBE": 1.78, "ωB97M-V on a cluster": 1.81}, "agreement": "The slab's 3 methods with dispersion agree on the sign, and span 0.27 eV, or 19% of r²SCAN+rVV10's value. RPBE, without dispersion, has the same sign as r²SCAN+rVV10.", "zero_point_term_to_add_eV": {"r²SCAN+rVV10": -0.08}}, {"quantity": "reverse barrier", "definition": "The energy of the saddle less that of the path's end.", "eV": {"r²SCAN+rVV10": 1.72, "CCSD(T) on a cluster": 2.17, "HSE06-D3(BJ)": 1.8, "rev-vdW-DF2": 1.65, "RPBE": 1.69, "ωB97M-V on a cluster": 2.09}, "agreement": "The slab's 3 methods with dispersion span 0.15 eV, or 9% of r²SCAN+rVV10's value.", "zero_point_term_to_add_eV": {"r²SCAN+rVV10": -0.09}}, {"quantity": "adsorption energy", "definition": "The energy of the adsorbed complex less that of the reactants apart. It's negative where the gas binds, before it reacts. Only places near the reacting sites were searched.", "eV": {"r²SCAN+rVV10": -0.45, "CCSD(T) on a cluster": -0.35, "HSE06-D3(BJ)": -0.37, "rev-vdW-DF2": -0.39, "RPBE": -0.06, "ωB97M-V on a cluster": -0.39}, "agreement": "The slab's 3 methods with dispersion agree on the sign, and span 0.08 eV, or 18% of r²SCAN+rVV10's value. RPBE, without dispersion, has the same sign as r²SCAN+rVV10.", "zero_point_term_to_add_eV": {"r²SCAN+rVV10": 0.07}}, {"quantity": "reaction energy", "definition": "The energy of the path's end less that of the reactants apart. It's negative where the step releases energy. The product is the minimum in which this path ends, and may not be the lowest.", "eV": {"r²SCAN+rVV10": -0.3, "CCSD(T) on a cluster": -0.19, "HSE06-D3(BJ)": -0.1, "rev-vdW-DF2": -0.21, "RPBE": 0.09, "ωB97M-V on a cluster": -0.28}, "agreement": "The slab's 3 methods with dispersion agree on the sign, and span 0.20 eV, or 67% of r²SCAN+rVV10's value. RPBE, without dispersion, has the opposite sign to r²SCAN+rVV10.", "zero_point_term_to_add_eV": {"r²SCAN+rVV10": 0.02}}], "rate_constants": {"about": "log₁₀ of rates in s⁻¹ over one saddle at one site, by harmonic transition-state theory. Each takes its method's energies, and r²SCAN+rVV10's quantum vibrations of the atoms that the zero-point terms cover, with those under 50 cm⁻¹ raised to that. The spread is that of the methods with dispersion. It isn't the whole error, since tunnelling, other paths, anharmonic motion and the other atoms' entropy are left out. None is given where a barrier is too low for the theory, or from a molecule that the method binds by under 3kT. They haven't been checked against measurements, and aren't rates of growth or etching.", "tables": [{"of": "From the gas over the saddle. It's for a free site and an ideal gas at 1 Torr, and holds while adsorbed molecules mostly desorb again. None is given where they would mostly fill the site.", "rates": [{"celsius": 25, "log10_per_second": {"r²SCAN+rVV10": -19.6, "CCSD(T) on a cluster": -28.9, "HSE06-D3(BJ)": -24.2, "rev-vdW-DF2": -19.8, "RPBE": -25.6, "ωB97M-V on a cluster": -26.1}, "spread_in_decades": 9.3}, {"celsius": 250, "log10_per_second": {"r²SCAN+rVV10": -9.9, "CCSD(T) on a cluster": -15.2, "HSE06-D3(BJ)": -12.5, "rev-vdW-DF2": -10.0, "RPBE": -13.3, "ωB97M-V on a cluster": -13.6}, "spread_in_decades": 5.3}, {"celsius": 600, "log10_per_second": {"r²SCAN+rVV10": -4.6, "CCSD(T) on a cluster": -7.8, "HSE06-D3(BJ)": -6.2, "rev-vdW-DF2": -4.7, "RPBE": -6.7, "ωB97M-V on a cluster": -6.8}, "spread_in_decades": 3.2}]}, {"of": "From the adsorbed complex over the saddle. The molecule can desorb instead, so this doesn't rank gases by how readily they react.", "rates": [{"celsius": 25, "log10_per_second": {"r²SCAN+rVV10": -16.9, "CCSD(T) on a cluster": -24.5, "HSE06-D3(BJ)": -20.3, "rev-vdW-DF2": -16.1, "RPBE": null, "ωB97M-V on a cluster": -22.4}, "spread_in_decades": 8.4}, {"celsius": 250, "log10_per_second": {"r²SCAN+rVV10": -4.4, "CCSD(T) on a cluster": -8.7, "HSE06-D3(BJ)": -6.3, "rev-vdW-DF2": -3.9, "RPBE": null, "ωB97M-V on a cluster": -7.5}, "spread_in_decades": 4.8}, {"celsius": 600, "log10_per_second": {"r²SCAN+rVV10": 2.3, "CCSD(T) on a cluster": -0.3, "HSE06-D3(BJ)": 1.2, "rev-vdW-DF2": 2.6, "RPBE": null, "ωB97M-V on a cluster": 0.4}, "spread_in_decades": 2.9}]}, {"of": "Backwards from the path's end over the saddle.", "rates": [{"celsius": 25, "log10_per_second": {"r²SCAN+rVV10": -15.1, "CCSD(T) on a cluster": -22.6, "HSE06-D3(BJ)": -16.4, "rev-vdW-DF2": -13.8, "RPBE": -14.5, "ωB97M-V on a cluster": -21.2}, "spread_in_decades": 8.8}, {"celsius": 250, "log10_per_second": {"r²SCAN+rVV10": -3.1, "CCSD(T) on a cluster": -7.3, "HSE06-D3(BJ)": -3.8, "rev-vdW-DF2": -2.3, "RPBE": -2.8, "ωB97M-V on a cluster": -6.6}, "spread_in_decades": 5.0}, {"celsius": 600, "log10_per_second": {"r²SCAN+rVV10": 3.3, "CCSD(T) on a cluster": 0.8, "HSE06-D3(BJ)": 2.9, "rev-vdW-DF2": 3.8, "RPBE": 3.5, "ωB97M-V on a cluster": 1.3}, "spread_in_decades": 3.0}]}]}, "notes": ["A separate search over sites and conformers found no product of this equation alone that lies more than 0.05 eV below this path's."], "states": {"about": "All of these are r²SCAN+rVV10's, unless a key names another method. An atom's number is its place in the cell, and a bonded neighbour is any atom within about 1.3 times the sum of the covalent radii, which at a saddle can be a mere contact. Energies count from the surface before the step, with any arriving gas far away. An imaginary wavenumber is from DFT's curvature along a direction that the optimiser's model gave, so its size is roughly a lower limit. Stiff vibrations are the harmonic ones above 1300 cm⁻¹, of the atoms around the reacting bonds alone. A slab's gap and edges are those of the whole thin slab at its k-points, surface states and underside included, so they aren't the material's own. Those points omit Γ, so they can overstate even the slab's gap, and serve only to compare states. Where a molecule has no bound empty level, its LUMO is a state of its box. The dipole is the whole cell's, and is positive where its positive end is on top. Bader's charges are left out where their basins were doubtful, and on a slab with covalent bonds between like atoms, where their signs can mislead. Hirshfeld's are on another scale, and are usually several times smaller. ", "in_order": [{"state": "the surface before the step", "is": "a minimum", "lengths_Å": {"Ge54–Si43": 2.39}, "stiff_vibrations_per_cm": [2176], "bonded_neighbours_Å": {"Si43": "Si51 2.34, Si35 2.36, Si34 2.38, Ge54 2.39", "Ge54": "F81 1.75, F80 1.77, Si43 2.39, Ge46 2.43"}, "hirshfeld_charges_e": {"Si43": 0.0, "Ge54": 0.33}, "gap_eV": {"r²SCAN+rVV10": 1.73, "HSE06-D3(BJ)": 2.13}, "band_edges_from_the_vacuum_eV": {"r²SCAN+rVV10": {"highest_filled": -5.43, "lowest_empty": -3.69}, "HSE06-D3(BJ)": {"highest_filled": -5.65, "lowest_empty": -3.52}}, "dipole_e_Å": -0.26}, {"state": "the arriving gas", "is": "a molecule of HF", "lengths_Å": {"F83–H84": 0.92}, "stiff_vibrations_per_cm": [4055], "bonded_neighbours_Å": {"F83": "H84 0.92", "H84": "F83 0.92"}, "hirshfeld_charges_e": {"F83": -0.22, "H84": 0.22}, "homo_lumo_gap_eV": {"r²SCAN+rVV10": 9.72, "HSE06-D3(BJ)": 10.73}}, {"state": "the adsorbed complex", "is": "a minimum off the path, the lowest that was found with the gas whole, which may lie at another site", "energy_eV": -0.45, "lengths_Å": {"F83–H84": 0.95, "H84–F80": 1.59, "F83–F80": 2.51}, "stiff_vibrations_per_cm": [2207, 3517], "bonded_neighbours_Å": {"F80": "Ge54 1.81", "F83": "H84 0.95", "H84": "F83 0.95"}, "hirshfeld_charges_e": {"F80": -0.18, "F83": -0.2, "H84": 0.13}, "gap_eV": {"r²SCAN+rVV10": 1.73, "HSE06-D3(BJ)": 2.13}, "dipole_e_Å": -0.32}, {"state": "the path's start", "is": "a minimum", "energy_eV": -0.16, "lengths_Å": {"Ge54–F83": 3.39, "Si43–H84": 3.29, "F83–H84": 0.93, "Ge54–Si43": 2.4}}, {"state": "the saddle", "is": "a saddle", "energy_eV": 1.43, "lengths_Å": {"Ge54–F83": 1.96, "Si43–H84": 1.78, "F83–H84": 1.19, "Ge54–Si43": 2.92}, "angles_deg": {"H84–F83–Ge54": 77, "Si43–Ge54–F83": 71, "F83–H84–Si43": 167, "Ge54–Si43–H84": 44}, "imaginary_wavenumber_per_cm": 899, "stiff_vibrations_per_cm": [2175], "bonded_neighbours_Å": {"Si43": "H84 1.78, Si35 2.36, Si51 2.36, Si34 2.38, Ge54 2.92", "Ge54": "F80 1.75, F81 1.76, F83 1.96, Ge46 2.46, Si43 2.92", "F83": "H84 1.19, Ge54 1.96", "H84": "F83 1.19, Si43 1.78"}, "hirshfeld_charges_e": {"Si43": -0.02, "Ge54": 0.42, "F83": -0.14, "H84": 0.04}, "gap_eV": {"r²SCAN+rVV10": 1.42, "HSE06-D3(BJ)": 1.81}, "dipole_e_Å": -0.39}, {"state": "the path's end", "is": "a minimum", "energy_eV": -0.3, "lengths_Å": {"Ge54–F83": 1.73, "Si43–H84": 1.49, "F83–H84": 2.78, "Ge54–Si43": 3.62}, "stiff_vibrations_per_cm": [2139, 2178], "bonded_neighbours_Å": {"Si43": "H84 1.49, Si51 2.33, Si35 2.34, Si34 2.38", "Ge54": "F83 1.73, F81 1.75, F80 1.75, Ge46 2.44", "F83": "Ge54 1.73", "H84": "Si43 1.49"}, "hirshfeld_charges_e": {"Si43": 0.06, "Ge54": 0.48, "F83": -0.23, "H84": -0.09}, "gap_eV": {"r²SCAN+rVV10": 1.82, "HSE06-D3(BJ)": 2.24}, "dipole_e_Å": -0.39}]}, "structures": {"about": "Positions in Å of the reacting groups and the atoms that hold them, with the vacuum along +z. The minima and saddles are r²SCAN+rVV10's. The slab is periodic in its plane, so two bonded atoms may be printed a cell apart.", "the path's start": "Si34 5.59 8.30 12.63; Si35 2.73 11.02 12.43; Si43 4.18 9.79 13.84; Ge46 1.24 6.91 13.90; Si51 4.97 11.58 15.12; Ge54 2.89 8.21 15.11; F80 3.98 6.91 15.59; F81 2.45 8.81 16.69; F83 5.88 8.71 16.63; H84 5.61 9.59 16.79", "the saddle": "Si34 5.56 8.30 12.67; Si35 2.73 11.02 12.45; Si43 4.11 9.75 13.88; Ge46 1.20 6.85 13.85; Si51 5.05 11.57 15.07; Ge54 2.57 7.95 15.57; F80 3.96 6.95 15.92; F81 1.53 7.60 16.95; F83 3.22 9.44 16.67; H84 3.67 9.69 15.60", "the path's end": "Si34 5.54 8.29 12.64; Si35 2.75 11.10 12.36; Si43 4.11 9.82 13.78; Ge46 1.22 6.79 13.91; Si51 4.96 11.51 15.14; Ge54 2.64 7.23 15.84; F80 4.38 7.45 15.73; F81 2.65 5.70 16.69; F83 2.22 8.35 17.09; H84 3.03 9.13 14.54"}, "run_times": ["search for the lowest product with the learned potential PET-MAD and D3(BJ), 2 runs (82 to 84 atoms): 214 to 246 s each on 16 vCPUs (AMD EPYC, Intel Xeon).", "relaxations with the learned potential PET-MAD and D3(BJ) (82 atoms): 137 s on 8 vCPUs (AMD EPYC).", "search for the step's paths with the learned potential PET-MAD and D3(BJ) (84 atoms): 1,788 s on 16 vCPUs (AMD EPYC).", "starts for a second search with the learned potential PET-MAD and D3(BJ) (84 atoms): 286 s on 8 vCPUs (AMD EPYC).", "searches for saddles and their ends with a learned potential, and not DFT (84 atoms): 79 s on one shared H100.", "single points on a second search's paths with the learned potential PET-MAD and D3(BJ) (84 atoms): 45 s on 4 vCPUs (Intel Xeon).", "first guesses at the step's saddles with the learned potential PET-MAD and D3(BJ) (84 atoms): 222 s on 16 vCPUs (Intel Xeon).", "relaxations with a learned potential, and not DFT (84 atoms): 41 s on one shared H100.", "checks of the proposed structures with the learned potential PET-MAD and D3(BJ) (84 atoms): 14 s on 8 vCPUs (AMD EPYC).", "single points of a molecule or a capped cluster in HSE06-D3(BJ), ωB97M-V, r²SCAN+rVV10, in a triple-zeta basis, in PySCF, 2 runs (2 to 20 atoms): 10 to 178 s each on 8 vCPUs (AMD EPYC).", "CCSD(T) of a molecule or a capped cluster in a triple-zeta basis, with MP2 in a quadruple-zeta one, in PySCF (20 atoms): 1,239 s on 16 vCPUs (AMD EPYC).", "CCSD(T) of a molecule or a capped cluster in a triple-zeta basis, with MP2 in a quadruple-zeta one, in PySCF (2 atoms): 10 s on 8 vCPUs (AMD EPYC).", "single points of a molecule or a capped cluster in HSE06-D3(BJ), ωB97M-V, r²SCAN+rVV10, in a triple-zeta basis, in PySCF, 3 runs (22 atoms): 158 to 224 s each on 16 vCPUs (AMD EPYC, Intel Xeon).", "CCSD(T) of a molecule or a capped cluster in a triple-zeta basis, with MP2 in a quadruple-zeta one, in PySCF, in which at least one calculation stopped for want of memory, 3 runs (22 atoms): 64 to 73 s each on 16 vCPUs (AMD EPYC, Intel Xeon).", "CCSD(T) of a molecule or a capped cluster in a triple-zeta basis, with MP2 in a quadruple-zeta one, in PySCF, 3 runs (22 atoms): 1,163 to 1,717 s each on 32 vCPUs (AMD EPYC)."]}